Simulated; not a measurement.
{"series": "Loss of OH2 from MCl4(OH2) as a neutral molecule, in the gas", "what_changes": "the central atom, M", "about": "These values are gathered from the members' own records, and the series may have further members that aren't given here. A pair of members is compared in the methods that have both. The methods disagree on it if two put it in opposite orders, each by more than any stated margin, and it's otherwise too close to tell if one is within that margin. Signs are counted likewise. A percentage is null where the mean size is within the margin. Agreement between methods doesn't show that they're right.", "quantities": [{"quantity": "the reaction's enthalpy at 298 K, in kJ/mol", "methods_and_checks": ["Single points, in Gaussian bases, on PBE0-D3(BJ) structures, with shared vibrational and spin–orbit terms. CCSD(T) is in a triple-zeta basis, with MP2's correction to quadruple zeta. A member may never have been made. The check that follows covers only the members that are marked as within it. On 25 measured binding enthalpies of neutral ligands (mostly CO on transition metals, and amines and ethers on group 13), ωB97M-V is off by a mean of 13 kJ/mol (12%), and misses the marks that were set beforehand."], "members": [{"member": "TiCl4(OH2)", "ωB97M-V": 31.6, "PBE0-D3(BJ)": 29.6, "r²SCAN-D4": 32.4, "ωB97M(2)": 30.0, "CCSD(T)": 29.4}, {"member": "ZrCl4(OH2)", "ωB97M-V": 63.5, "PBE0-D3(BJ)": 58.1, "r²SCAN-D4": 60.6, "ωB97M(2)": 61.6, "CCSD(T)": 60.0}, {"member": "HfCl4(OH2)", "ωB97M-V": 64.0, "PBE0-D3(BJ)": 58.6, "r²SCAN-D4": 60.9, "ωB97M(2)": 62.6, "CCSD(T)": 61.2}, {"member": "SiCl4(OH2)", "note": "In the lowest form found, OH2 is only loosely held, over 1.3 times the sum of the covalent radii from the centre.", "ωB97M-V": 3.7, "PBE0-D3(BJ)": 3.4, "r²SCAN-D4": 4.0, "ωB97M(2)": 2.8, "CCSD(T)": 2.1}, {"member": "GeCl4(OH2)", "note": "In the lowest form found, OH2 is only loosely held, over 1.3 times the sum of the covalent radii from the centre.", "ωB97M-V": 6.8, "PBE0-D3(BJ)": 5.5, "r²SCAN-D4": 6.5, "ωB97M(2)": 5.4, "CCSD(T)": 4.6}, {"member": "SnCl4(OH2)", "ωB97M-V": 28.4, "PBE0-D3(BJ)": 25.4, "r²SCAN-D4": 30.6, "ωB97M(2)": 25.3, "CCSD(T)": 22.0}], "agreement": {"margin": 4.0, "all methods": {"on_each_member's_sign": {"agree": 5, "disagree": 0, "too_close_to_tell": 1}, "on_each_pair's_order": {"agree": 12, "disagree": 0, "too_close_to_tell": 3}}, "PBE0-D3(BJ) against ωB97M-V": {"on_each_member's_sign": {"agree": 5, "disagree": 0, "too_close_to_tell": 1}, "on_each_pair's_order": {"agree": 12, "disagree": 0, "too_close_to_tell": 3}, "mean_difference": -2.9, "mean_absolute_difference_as_percent_of_the_mean_size": 8.8, "mean_absolute_difference_in_changes_between_members_as_percent_of_their_mean_size": 8.2}, "r²SCAN-D4 against ωB97M-V": {"on_each_member's_sign": {"agree": 5, "disagree": 0, "too_close_to_tell": 1}, "on_each_pair's_order": {"agree": 12, "disagree": 0, "too_close_to_tell": 3}, "mean_difference": -0.5, "mean_absolute_difference_as_percent_of_the_mean_size": 4.8, "mean_absolute_difference_in_changes_between_members_as_percent_of_their_mean_size": 8.0}, "ωB97M(2) against ωB97M-V": {"on_each_member's_sign": {"agree": 5, "disagree": 0, "too_close_to_tell": 1}, "on_each_pair's_order": {"agree": 12, "disagree": 0, "too_close_to_tell": 3}, "mean_difference": -1.72, "mean_absolute_difference_as_percent_of_the_mean_size": 5.2, "mean_absolute_difference_in_changes_between_members_as_percent_of_their_mean_size": 2.7}, "CCSD(T) against ωB97M-V": {"on_each_member's_sign": {"agree": 5, "disagree": 0, "too_close_to_tell": 1}, "on_each_pair's_order": {"agree": 12, "disagree": 0, "too_close_to_tell": 3}, "mean_difference": -3.12, "mean_absolute_difference_as_percent_of_the_mean_size": 9.4, "mean_absolute_difference_in_changes_between_members_as_percent_of_their_mean_size": 6.0}}}, {"quantity": "the length of the bond that breaks, in Å", "methods_and_checks": ["Relaxed in PBE0-D3(BJ), in the DFT code. On 33 measured gas-phase bond lengths, PBE0-D3(BJ) is off by a mean of 0.009 Å (0.5%), and passes the marks that were set beforehand."], "members": [{"member": "TiCl4(OH2)", "PBE0-D3(BJ)": 2.288}, {"member": "ZrCl4(OH2)", "PBE0-D3(BJ)": 2.374}, {"member": "HfCl4(OH2)", "PBE0-D3(BJ)": 2.346}, {"member": "SnCl4(OH2)", "PBE0-D3(BJ)": 2.473}]}]}